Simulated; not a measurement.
{"formula": "Mg14NbSn", "space_group": "Amm2", "property": "Bader charges", "method": {"name": "r²SCAN, with Bader's analysis of the density", "program": "our DFT code", "known_error": "In our tests on over 100 crystals, our DFT code's and VASP's mean charges of an element differed by 0.01 e in the median, and by about 0.3 e at most, in perchlorates, where our DFT code's match a calculation with all the electrons."}, "notes": ["Sites are numbered by element in the order of the structure's list, and are given only where an element's atoms differ by 0.05 e or more.", "A range is over the atoms of one site, which the magnetic order or its distortion makes unlike.", "A Bader charge is not an oxidation state: in a salt it's usually smaller, and in an alloy it also counts how the atoms share the space.", "Our own script averages the atoms' charges, and gives any maximum of the density on a bond between two like atoms of a non-metal or metalloid to those atoms.", "Electrons between the atoms, as in an electride, count as an atom's unless the density has a maximum there.", "The values leave out spin–orbit coupling.", "The remaining notes are on the crystal's structure and ground state.", "r²SCAN can give a metal moments that are too large, or that the real one lacks, and can choose the wrong order."], "caution": "The crystal's structure or ground state is in some doubt; see the notes after the results.", "values": {"mean_charges_e": {"Mg": 0.53, "Nb": -4.07, "Sn": -2.42}, "charges_of_unlike_sites_e": {"Mg1": -0.8, "Mg2": 0.51, "Mg3": -1.11, "Mg4": 0.96, "Mg5": {"from": 0.66, "to": 0.71}, "Mg6": 1.26, "Mg7": 1.04}, "mean_basin_volumes_Å3": {"Mg": 16.7, "Nb": 61.7, "Sn": 45.1}, "electrons_outside_the_atoms_per_formula_unit": 0.99}, "structure": {"cell": {"a": 10.276, "b": 6.186, "c": 11.022}, "sites": [["Mg", "2a", 0, 0, 0.0004], ["Mg", "2a", 0, 0, 0.5], ["Mg", "4c", 0.2472, 0, 0.6649], ["Mg", "4c", 0.2521, 0, 0.161], ["Mg", "4d", 0, 0.2495, 0.251], ["Mg", "4e", 0.5, 0.2485, 0.2489], ["Mg", "8f", 0.2536, 0.2448, 0.9144], ["Nb", "2b", 0.5, 0, 1.0004], ["Sn", "2b", 0.5, 0, 0.5013]], "relaxed_in": "r²SCAN", "starting_structure": "a calculated one from the Alexandria database"}, "ground_state": {"method": "r²SCAN", "program": "our DFT code", "energy_above_hull_meV_per_atom": 83, "magnetic_order": "antiferromagnetic"}, "notes_on_the_results": {"notes": ["The density has maxima away from the nuclei, whose 0.99 electrons per formula unit belong to no atom.", "The basins leave out 3% of the cell, where the density is under 0.001 electrons per bohr³ or belongs to no atom.", "The remaining notes are on the crystal's structure and ground state.", "Learned potentials relaxed some other structures of this formula and put them higher, and DFT didn't calculate them, so one may still be lower.", "In its magnetic order, a distortion strains the crystal by up to 0.4%, which is averaged out in the structure that is given."]}, "run_times": {"this_property": ["Our DFT code, r²SCAN single point with Bader charges (32 atoms, 320 k-points, spin-polarised): 13 min on 16 vCPUs (AMD EPYC)."]}}